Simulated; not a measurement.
{"property": "capture of carriers at a defect's level", "host": "zinc-blende GaAs", "formula": "GaAs", "space_group": "F-43m", "defect": "C on a site of As next to Ga on a site of As", "symbol": "C_As–Ga_As", "level": "(+1/0)", "series": ["Capture at the levels of C_As–Ga_As in zinc-blende GaAs", "Capture at the (+1/0) level of C_As in zinc-blende GaAs, alone and with a neighbouring defect", "Capture at the (+1/0) level of Ga_As in zinc-blende GaAs, alone and with a neighbouring defect"], "method": "Every value is calculated by DFT, and not measured, in our plane-wave PAW DFT code. Each is under its method's name: the screened hybrid HSE06; DD-r²SCAN, which is r²SCAN with a share of 1/ε∞ = 0.086 of unscreened exact exchange; the middle-range hybrid HISS; or plain r²SCAN, whose gap is too narrow. The cell has 216 sites, on r²SCAN's lattice, with one mean-value k-point and smooth cutoffs centred on 390 eV (HSE06, DD-r²SCAN, HISS and r²SCAN). The defect's runs and the band edges take large frozen cores for As. Each charge's start came from a search of many sites, shapes and spins in r²SCAN and HSE06, on an earlier build. HSE06 relaxed those starts. To find two states that a downhill path joins, one charge's structure is then given the other charge and relaxed. Each method relaxed both states at those spins, and followed each along the line through the minima, with closed shells kept unpolarised. Lower electronic states were searched for at both minima's structures, and not at the other points. The points take a looser SCF tolerance than the default, which moved a test's energy by under 0.2 meV. Where the carrier leaves its orbital on the defect, the difference of the two curves is extended as a straight line. Levels have Kumagai and Oba's correction (Phys. Rev. B 89, 195205), and count from that method's own band edges. The ions beyond the cell are added, as a second vibration that a point charge displaces, to the relaxation energies, Huang–Rhys factors, light, barriers and cross-sections. Cross-sections follow Alkauskas, Yan and Van de Walle (Phys. Rev. B 90, 075202), on each method's anharmonic curves. All take HSE06's electron–phonon coupling with the bands within 26 meV of the edge, uncorrected for the cell's charge, and a point charge's Sommerfeld factor at HSE06's harmonic mean mass. That analysis is by our own code. There is no spin–orbit coupling, dispersion term, vibrational entropy or narrowing of the gap by vibrations.", "lab_check": {"result": "This kind missed most of the marks that were set before it was compared with measurements. Only its levels passed. The figures are HSE06's, mostly for Si, Ge and GaN, and no gate oxide or silicon nitride was checked.", "levels": "Passed in HSE06 and DD-r²SCAN, and missed in the other two. 55 of 57 were found, and missed by 0.13 eV on average (10% of the gap), and by up to 0.67. DD-r²SCAN's missed by 0.13, HISS's by 0.18 and r²SCAN's by 0.28. Differences within a host missed by 0.14 eV, which is 90% of their mean size, though those over 0.2 eV had the right sign in 93% of pairs. The only three in oxides (Ga₂O₃ and ZnO) were all about 0.4 eV too shallow (34 to 71% of their depth). HSE06's gaps of GaN and AlN are 8% too narrow, and the other hybrids' 5 to 16% too wide. Oxides' gaps may be further off.", "relaxation_energies": "Missed. 20 were too large by 0.17 eV on average (53% of the measured mean), as an offset and not a factor, and the other hybrids' were larger still. In GaN about 0.07 eV of that comes from how the measured ones are defined. Changes within a host were good to 28%, and those over 0.1 eV had the right sign in 96% of pairs. Ten phonon energies were 37% too low, largely as they leave out the ions beyond the cell.", "light": "Missed. All 16 energies were too low, by 0.45 eV on average (17%; DD-r²SCAN's missed by 12% and HISS's by 11%) and by up to 1.3 in ZnO, though changes over 0.2 eV within a host all had the right sign. Ten widths in GaN were within 11% on average, but their order was unreliable.", "cross_sections": "Missed badly. 30 of 44 got a value. The 16 that release under three times their relaxation energy were off by a median factor of 10, and by up to 10⁵. The other 14 were off by a median factor of about 6,000, and by up to 10¹⁰ or more, nearly all too low, as were all 7 at attractive centres.", "barriers": "Missed. The cross-sections' own had a value for only 11, which missed by 0.02 eV on average, or as much as their size. Of the 16 classical barriers on the curves, 8 were under 0.1 eV, and the rest were 0.12 to 2.3 eV. So a high barrier or a small cross-section here doesn't show that the real capture is slow."}, "known_error": "A random sample, of 69 levels of 25 defects, was repeated in HSE06 in a cell about twice as large, at one k-point. In gaps over 2 eV the levels moved by 0.3% of the gap on average, the relaxation energies by 1.5% of their mean and the barriers by 5% of theirs. In narrower gaps those were 1.3%, 7% and 27%, the last mostly in a few cases. Cross-sections typically moved under twofold, but at worst by over 10⁵ (in Ge). By the later, fuller set of those repeats, about one in nine distances between the minima, and one in seven Huang–Rhys factors, moved by 10% or more. Searching 26 crossings in all coordinates changed their barriers by about 20% of their mean, and lowered 5 by over 0.1 eV. In a small cell, VASP's HSE06 repeated 172 sums of the two relaxation energies to 0.3% of their mean in the wider gaps, and to 0.5% in the narrower. In one more it ended in another electronic state, and was 55% higher. A barrier that rests on an extended curve is rough. Searching 61 defects again, with three times the random moves, found a lower state at 7 of their 183 stable charges (4%).", "definitions": "Q is the mass-weighted distance along the straight line from the higher charge's minimum (x = 0) to the lower's (x = 1). A charge's relaxation energy is its energy at the other's structure above its own minimum. Its phonon energy is from the cell's curvature along Q about that minimum, and its Huang–Rhys factor counts the phonons in its relaxation. A barrier on the curves is the least classical energy at which the two states meet, with the carrier at its band's edge. Tunnelling or a crossing off the line can make a real activation energy far lower, and a repulsive centre's field adds to it. Marcus's is (released − λ)²/4λ, for the mean relaxation energy λ, where the two are within twofold. A capture is inverted if it releases more than the final charge's relaxation energy. Light's energies are vertical ones, between the level and that band's edge. They're given where they lie in the gap and both charges keep the carrier on the defect, and don't show that it glows. A width is at half height, for a Gaussian. It takes one vibration along the line for all those in the cell, and so is narrower than they would give wherever soft and stiff ones both take part. A cross-section is for direct capture by many phonons alone, into one final structure, and is the coefficient over √(3kT/m), with the density-of-states mass. It leaves out capture through excited or hydrogen-like states, other vibrations, Auger capture and light, so a real one can be far larger. The carrier is taken to be in its band, though many oxides trap holes by themselves. A host's atom between the sites, with an empty site beside it, has sometimes just swung aside by about 1 Å, with its bonds whole. A small v is a vacancy.", "notes_with_values_in_HSE06_unless_they_name_another_method": ["Some of these results are doubtful; see the notes after them."], "band_gap_eV": {"HSE06": 1.35, "DD-r²SCAN": 1.35, "HISS": 1.72, "r²SCAN": 0.96}, "level_above_valence_band_eV": {"HSE06": 0.2, "DD-r²SCAN": 0.15, "HISS": 0.31, "r²SCAN": 0.01}, "distance_between_the_minima_u½Å": {"HSE06": 3.39, "DD-r²SCAN": 2.39, "HISS": 4.16, "r²SCAN": 1.83}, "longest_move_of_an_atom_Å": {"HSE06": 0.25, "DD-r²SCAN": 0.16, "HISS": 0.32, "r²SCAN": 0.11}, "part_of_each_relaxation_energy_from_ions_beyond_the_cell_eV": 0.01, "states": [{"charge": 1, "net_spin_μB": 0, "structure_in_HSE06": "One C lies on a 4-fold site of As, with 4 Ga at 1.98 to 2.03 Å. One Ga lies 0.42 Å from a 4-fold site of As, with 4 Ga at 2.45 to 3.04 Å. Those two atoms are 4.03 Å apart.", "relaxation_energy_eV": {"HSE06": 0.17, "DD-r²SCAN": 0.11, "HISS": 0.26, "r²SCAN": 0.06}, "phonon_energy_meV": {"HSE06": 11, "DD-r²SCAN": 11, "HISS": 12, "r²SCAN": 10}, "Huang_Rhys_factor": {"HSE06": 15.0, "DD-r²SCAN": 8.6, "HISS": 22.0, "r²SCAN": 4.5}}, {"charge": 0, "net_spin_μB": 1, "structure_in_HSE06": "One C lies on a 4-fold site of As, with 4 Ga at 2.00 to 2.04 Å. One Ga lies 0.32 Å from a 4-fold site of As, with 4 Ga at 2.43 to 3.08 Å. Those two atoms are 4.01 Å apart.", "relaxation_energy_eV": {"HSE06": 0.38, "DD-r²SCAN": 0.23, "HISS": 0.54, "r²SCAN": 0.09}, "phonon_energy_meV": {"HSE06": 20, "DD-r²SCAN": 19, "HISS": 20, "r²SCAN": 14}, "Huang_Rhys_factor": {"HSE06": 19.0, "DD-r²SCAN": 12.0, "HISS": 26.0, "r²SCAN": 6.0}}], "electron_capture": {"reaction": "C_As–Ga_As(+1) + e⁻ → C_As–Ga_As(0)", "centre": "attractive", "energy_released_eV": {"HSE06": 1.15, "DD-r²SCAN": 1.2, "HISS": 1.41, "r²SCAN": 0.94}, "barrier_rests_on_an_extended_curve_in": "DD-r²SCAN and r²SCAN", "barrier_on_the_curves_eV": {"HSE06": "not found, as the level stops moving", "DD-r²SCAN": 0.54, "HISS": "not found, as the level stops moving", "r²SCAN": 1.46}, "Marcus's_barrier_eV": {"r²SCAN": "over 2.5"}, "emitted_light_eV": {"HSE06": 0.77, "DD-r²SCAN": 0.97, "HISS": 0.87, "r²SCAN": 0.85}, "its_width_at_0_K_eV": {"DD-r²SCAN": 0.18, "r²SCAN": 0.11}, "absorbed_light_that_frees_the_carrier_eV": {"HSE06": 1.32, "DD-r²SCAN": 1.3, "HISS": 1.68}, "doubts_on_the_cross_section": "An attractive centre often captures much faster through its hydrogen-like states.", "direct_multiphonon_cross_section_at_300_K_cm²": {"DD-r²SCAN": "under 1e-24"}, "in_HSE06": {"coupling_eV_per_u½Å": 0.0004, "coupling_taken_at": "C_As–Ga_As(0)", "Sommerfeld_factor_at_300_K": 3.2}}, "hole_capture": {"reaction": "C_As–Ga_As(0) + h⁺ → C_As–Ga_As(+1)", "centre": "neutral", "energy_released_eV": {"HSE06": 0.2, "DD-r²SCAN": 0.15, "HISS": 0.31, "r²SCAN": 0.01}, "barrier_rests_on_an_extended_curve_in": "HSE06, DD-r²SCAN and HISS", "barrier_on_the_curves_eV": {"HSE06": 0.0, "DD-r²SCAN": 0.01, "HISS": 0.0, "r²SCAN": 0.01}, "Marcus's_barrier_eV": {"r²SCAN": 0.01}, "absorbed_light_that_frees_the_carrier_eV": {"HSE06": 0.58, "DD-r²SCAN": 0.38, "HISS": 0.85, "r²SCAN": 0.11}, "doubts_on_the_cross_section": "The coupling was taken at a minimum beyond the stretch over which the curves follow one orbital, so it may be another orbital's. A value over 7.3e-14 cm² passes what s-wave scattering allows at 300 K, so it only shows that the capture is very fast.", "direct_multiphonon_cross_section_at_300_K_cm²": {"HSE06": 7.2e-14, "DD-r²SCAN": 3.8e-14, "HISS": 9e-14}, "its_range_among_the_hybrids_in_decades": 0.4, "in_HSE06": {"coupling_eV_per_u½Å": 0.018, "coupling_taken_at": "C_As–Ga_As(+1)", "Sommerfeld_factor_at_300_K": 1.0, "coefficient_at_300_K_cm³_per_s": 1.1e-06, "cross_section_cm²": {"150 K": 1.1e-13, "450 K": 5.1e-14}, "its_activation_energy_near_300_K_eV": -0.02}}, "agreement_between_methods": {"the_level_lies": {"in the gap's lower half": "HSE06, DD-r²SCAN, HISS and r²SCAN"}, "the_lower_barrier_on_the_curves_is": {"the hole's": "DD-r²SCAN and r²SCAN"}, "the_electron's_capture_is": {"inverted": "HSE06, DD-r²SCAN, HISS and r²SCAN"}, "the_hole's_capture_is": {"inverted": "HSE06, DD-r²SCAN and HISS", "not inverted": "r²SCAN"}, "range_of_λ_among_the_hybrids_as_percent_of_its_mean": 83}, "atoms_in_HSE06": {"orbital_that_takes_the_carrier": "By Löwdin's projections at x = 0.5 and one k-point, which can make like atoms differ, it has 24% on Ga1 (mostly p), 18% on Ga7 (mostly p) and 6% on As1 (mostly p), and 13% on the half of the atoms that is furthest from the defect.", "bonds_and_near_distances_that_change_most_Å_from_+1_to_0": ["Ga7–Ga1 3.033 → 2.553", "As3–Ga7 2.416 → 2.465", "As2–Ga9 2.510 → 2.470", "As3–Ga10 2.508 → 2.470", "As4–Ga11 2.504 → 2.467", "Ga7–As4 2.419 → 2.454"], "columns": "atom | place at x = 0, in Å from the defect's middle | move to x = 1, in Å | moments at x = 0 and 1, in μB | Bader charges likewise", "nearest_atoms": ["C1 | -1.42 1.42 -0.21 | 0.03 -0.03 0.01 | 0.00 0.01 | -1.49 -1.49", "Ga1 | 1.42 -1.42 0.21 | -0.10 -0.15 -0.15 | 0.00 0.23 | 0.08 0.02", "Ga2 | -0.27 0.28 0.92 | 0.09 -0.02 -0.01 | 0.00 0.07 | 0.78 0.76", "Ga3 | -2.57 2.57 1.01 | 0.03 -0.03 0.00 | 0.00 0.00 | 0.98 0.98", "Ga4 | -2.57 0.19 -1.35 | 0.04 -0.03 -0.01 | 0.00 0.00 | 0.99 0.99", "Ga5 | -0.19 2.57 -1.35 | 0.01 -0.01 0.01 | 0.00 0.00 | 0.99 0.99", "Ga6 | 2.99 -2.98 1.25 | -0.02 0.06 -0.03 | 0.00 0.01 | 0.56 0.55", "Ga7 | -0.12 -3.08 -1.80 | 0.15 0.15 0.13 | 0.00 0.18 | 0.67 0.58", "Ga8 | 3.09 0.13 -1.81 | 0.01 0.00 0.02 | 0.00 0.01 | 0.67 0.69", "As1 | 1.46 1.25 2.54 | -0.01 0.04 0.03 | 0.00 0.06 | -0.80 -0.80", "As2 | -1.36 -1.38 -2.95 | -0.01 -0.04 -0.01 | 0.00 0.03 | -0.79 -0.81", "As3 | -1.30 -4.35 -0.12 | -0.01 0.00 -0.05 | 0.00 0.05 | -0.79 -0.80", "As4 | 1.56 -4.35 -2.99 | -0.04 -0.01 -0.01 | 0.00 0.05 | -0.79 -0.80", "Ga9 | -2.74 -2.90 -4.40 | 0.00 0.01 0.00 | 0.00 0.01 | 0.81 0.81", "Ga10 | -2.73 -5.78 -1.60 | 0.01 0.01 0.01 | 0.00 0.02 | 0.80 0.81", "Ga11 | 0.10 -5.78 -4.43 | 0.00 0.01 0.00 | 0.00 0.02 | 0.80 0.81"]}, "curves_in_HSE06": {"columns": "x | Q in u½Å | the cell's energy in eV above its own minimum, of C_As–Ga_As(+1) | of C_As–Ga_As(0). Brackets mark a point that the curve leaves out, as one charge's electrons are changing their state there or before it, and a dash one that wasn't obtained.", "points": ["-3.50 | -11.86 | 2.604 | –", "-2.62 | -8.89 | 1.408 | –", "-1.80 | -6.08 | 0.626 | –", "-0.96 | -3.24 | 0.164 | (0.645)", "0.00 | 0.00 | 0.000 | (0.365)", "0.25 | 0.85 | 0.010 | 0.234", "0.50 | 1.69 | 0.038 | 0.113", "0.75 | 2.54 | 0.086 | 0.030", "1.00 | 3.39 | 0.159 | 0.000", "1.54 | 5.21 | (0.492) | 0.207", "1.88 | 6.36 | (1.000) | 0.680", "2.16 | 7.33 | (1.814) | 1.481", "2.42 | 8.18 | – | 2.682"]}, "host_crystal": {"primitive_cell_Å": ["2.8340 -2.8341 0.0000", "-2.8340 0.0000 -2.8340", "2.8340 2.8341 0.0000"], "supercell_matrix": [[3, 6, 3], [3, 0, 3], [3, 0, -3]], "nearest_image_Å": 17, "means_over_directions_in_r²SCAN": {"optical_permittivity": 11.67, "static_permittivity": 13.6, "mean_longitudinal_optical_phonon_meV": 36}, "masses_of_one_band_and_valley_in_HSE06": {"electron": {"density_of_states": 0.061, "harmonic_mean": 0.061}, "hole": {"density_of_states": 0.58, "harmonic_mean": 0.13}}}, "notes_on_the_results": {"notes_with_values_in_HSE06_unless_they_name_another_method": ["In the search for starts C_As–Ga_As(+1) had another spin within 0.1 eV, so its spin is undecided.", "This C_As–Ga_As(0) lies 0.04 eV above the lowest that was found at that charge, though at one k-point that may only reflect how it's turned. The level between the two charges' lowest states is at 0.16 eV from the valence band's edge.", "In HSE06 and HISS the level stops moving along the line before it reaches the conduction band. An excited state, which an extended curve may follow, or other motions could still take it there, so this doesn't show that electrons are captured slowly.", "In HSE06 and HISS the carrier changes its orbital on the defect between the minima. The curves keep to one orbital, so barriers beyond that change are less sure.", "In r²SCAN an atom ended over 0.25 Å from its start, so the values are for another structure than HSE06's.", "In this host bonds that should be equal can come out slightly unequal. "]}, "run_times": ["HSE06 relaxation and search for lower electronic states in our DFT code, 3 runs (216 atoms): 37 to 52 s each on one H100.", "HSE06 in our DFT code: both charges' relaxations, the points of both curves, and the searches for lower electronic states (216 atoms): 349 s on one H100.", "HSE06 relaxation of the perfect supercell, and band edges in the primitive cell, in our DFT code (216 atoms): 14 s on one H200.", "HSE06 electron–phonon couplings with the band edges in our DFT code (216 atoms): 318 s on one H100.", "DD-r²SCAN in our DFT code: both charges' relaxations, the points of both curves, and the searches for lower electronic states (216 atoms): 415 s on one H100.", "DD-r²SCAN relaxation of the perfect supercell, and band edges in the primitive cell, in our DFT code (216 atoms): 16 s on one H200.", "HISS in our DFT code: both charges' relaxations, the points of both curves, and the searches for lower electronic states (216 atoms): 421 s on one H100.", "HISS relaxation of the perfect supercell, and band edges in the primitive cell, in our DFT code (216 atoms): 31 s on one H200.", "r²SCAN in our DFT code: both charges' relaxations, the points of both curves, and the searches for lower electronic states (216 atoms): 2,662 s on 32 vCPUs (AMD EPYC 9755).", "r²SCAN relaxation of the perfect supercell, and band edges in the primitive cell, in our DFT code (216 atoms): 43 s on 32 vCPUs (Intel Xeon)."]}